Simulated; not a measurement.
{"formula": "Ca4Sb2O", "space_group": "I4/mmm", "property": "point defect", "of": {"defect": "Li on Ca's site", "site": ["Ca", "4c", 0, 0.5, 0]}, "method": {"name": "r²SCAN+rVV10 supercell at one k-point, searched from several starting structures in PBEsol, corrected for its size, and set against HSE06's band edges", "program": "VASP 6.6.1, with our DFT code for the band edges and the permittivity, and pydefect 0.10.1 for the correction", "known_error": "Twenty-four acceptors' levels were 0.26 eV from measured ones on average, and mostly too deep; formation energies were 0.5 eV off for Schottky and Frenkel pairs, nearly all in halides, and a like calculation of neutral oxygen vacancies was 0.8 eV off."}, "notes": ["Only the nearest neighbours are listed, so longer bonds may be left out.", "The remaining notes are on the crystal's structure and ground state.", "The gap in r²SCAN+rVV10 is typically 20 to 30% too narrow, by our tests.", "With spin–orbit coupling a gap in r²SCAN+rVV10 is usually too narrow, so it needn't be nearer the real one than the gap without."], "caution": "Some of these results are doubtful; see the notes after them.", "structure": {"cell": {"a": 4.668, "c": 16.212}, "sites": [["Ca", "4c", 0, 0.5, 0], ["Ca", "4e", 0, 0, 0.1651], ["Sb", "4e", 0, 0, 0.3607], ["O", "2a", 0, 0, 0]], "relaxed_in": "r²SCAN+rVV10", "starting_structure": "a measured one from the Crystallography Open Database"}, "values": {"host_band_gap_eV": 1.54, "stable_charges": [0, -1], "transition_levels": [{"charges": "0/-1", "above_valence_band_eV": 0.01, "below_conduction_band_eV": 1.53, "kind": "shallow acceptor"}], "formation_energy_with_fermi_level_at_valence_band_top_eV": {"0": 0.82, "-1": 0.83}, "formation_energy_with_fermi_level_in_mid_gap_eV": 0.06, "growth_for_these_energies": {"favours_the_defect": "most", "chemical_potentials_from_elements_at_0_K_eV": {"Li": -1.13, "Ca": -2.2}, "in_equilibrium_with": ["elemental Sb", "solid CaO from the Materials Project", "solid LiCaSb from the Materials Project"]}}, "ground_state": {"method": "r²SCAN+rVV10", "program": "our DFT code", "energy_above_hull_meV_per_atom": 0, "magnetic_order": "none"}, "notes_on_the_results": {"notes": ["Charges from +1 to −1 were calculated, in a supercell of 49 atoms whose images lie 10.4 Å apart. There, at one mean-value k-point, away from Γ, VASP relaxed ten defect structures with PBEsol, and then, with r²SCAN+rVV10, the best at each charge that the defect held. A relaxation stops, often at its first step in the second functional, once it is predicted to gain under 4 meV more in the first or 8 meV in the second, and that gain is counted. One that runs out of steps may have up to 50 meV left. The size correction (after Kumagai and Oba) uses a static permittivity of 17 to 33 by axis. Of two sites it is on the one that is lowest at a charge of −1, by 0.25 eV in PBEsol. Its other charges were started only there, and on another site its levels may differ.", "Aligned by the mean electrostatic potential, HSE06's valence-band top lies 0.18 eV below r²SCAN+rVV10's, and its conduction-band bottom 0.15 eV above r²SCAN+rVV10's, whose gap is 1.21 eV with the supercell's settings. These values leave out spin–orbit coupling, which narrows the ground state's gap by 0.18 eV. Unless it is said below, a deep level stays put while those edges move, so its depth changes by that edge's shift.", "The level (0/−1) is shallow: no deeper state of its hole was found by a search that began in PBEsol, and a hydrogen-like model with a calculated band mass of 0.44 free-electron masses binds it by roughly 0.013 eV.", "At a charge of −1, it has 2 O at 2.32 to 2.34 Å and 4 Sb at 3.27 Å, where Ca had 2 O at 2.33 Å and 4 Sb at 3.25 Å.", "With the Fermi level at the valence-band top, the formation energy is 3.52 eV at a charge of +1. By these runs that charge is never stable, and in a larger cell the defect may not keep it.", "O₂ is taken as no richer than at 1000 K and 1 bar, and all else is at 0 K. With the Fermi level less than 0.71 eV below the conduction-band bottom its energy is below zero, so it would form until it had pushed the Fermi level back."]}, "run_times": {"this_property": ["Our DFT code, r²SCAN single point, 2 runs (7 atoms): 6 s (75 k-points) and 7 s (243 k-points) on 4 vCPUs (Intel Xeon Platinum 8488C).", "Our DFT code, r²SCAN single point with band energies, 5 runs (7 atoms, 75 k-points): from 4 s (bands at 5 k-points) to 8 s (bands at 55 k-points) on 4 vCPUs, summing to 29 s.", "Our DFT code, HSE06 single point with band energies (7 atoms, 147 k-points, bands at 2 k-points): 58 s on 16 vCPUs (AMD EPYC).", "Our DFT code, r²SCAN single point with band energies (7 atoms, 147 k-points, bands at 4 k-points): 7 s on 4 vCPUs (AMD EPYC).", "Our DFT code, r²SCAN DFPT Γ-point phonons, permittivity and Born charges with their ground state (7 atoms, 100 k-points, 600-point k-mesh for the density and further k-points of its own for the field's response): 37 s on 16 vCPUs (AMD EPYC).", "pydefect, finite-size charge corrections, 9 runs: 2 to 3 s each on 4 vCPUs (AMD EPYC), summing to 23 s.", "Its runs, timed or not, include those on the perfect crystal, and any on an element, but not those behind its hull of competing phases."]}}